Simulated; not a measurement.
{"formula": "Y2P4O13", "space_group": "C222_1", "property": "band gap under pressure", "method": {"name": "r²SCAN, from cells of slightly less and more volume with the shape and atoms relaxed, at 0 K", "program": "dft", "known_error": "In our tests of r²SCAN on nine mostly stiff crystals without moments, the gap's dE/d ln V was on average 1.0 eV from the measured one and its dE/dP 7 meV per GPa, though a soft crystal's error per GPa can be many times that."}, "notes": ["The remaining notes are on the crystal's structure and ground state.", "The gap in r²SCAN is typically 20 to 30% too narrow, by our tests."], "caution": "The crystal's structure or ground state is in some doubt; see the notes after the results.", "structure": {"cell": {"a": 7.041, "b": 17.35, "c": 8.588}, "sites": [["Y", "8c", 0.2502, 0.1465, 0.1467], ["P", "8c", 0.2138, 0.4359, 0.2737], ["P", "8c", 0.2407, 0.1594, 0.5008], ["O", "4b", 0, 0.4109, 0.25], ["O", "8c", 0.0789, 0.3518, 0.9032], ["O", "8c", 0.0787, 0.1574, 0.3828], ["O", "8c", 0.2044, 0.0837, 0.6062], ["O", "8c", 0.2092, 0.1162, 0.8962], ["O", "8c", 0.2336, 0.4797, 0.7017], ["O", "8c", 0.244, 0.2278, 0.6067]], "relaxed_in": "r²SCAN", "starting_structure": "a calculated one from the Materials Project"}, "values": {"gap_slope_with_pressure_meV_per_GPa": 54.3, "gap_slope_with_log_volume_eV": -4.1, "least_direct_gap_slope_with_log_volume_eV": -4.1, "hydrostatic_bulk_modulus_GPa": 75.5}, "ground_state": {"method": "r²SCAN", "program": "dft", "energy_above_hull_meV_per_atom": 7, "band_gap_eV": 6.43, "magnetic_order": "none"}, "notes_on_the_results": {"notes": ["With 2% less and more volume (steps of 0.02 in ln V), and the shape and atoms relaxed, the pressure changes by +1.56 and −1.46 GPa, which is a bulk modulus of 75.5 GPa. Each 1% of volume changes a by 0.39%, b by 0.37% and c by 0.24%.", "The r²SCAN gap changes by +81 meV when squeezed and by −83 meV when stretched, so dE/d ln V is −4.10 eV and dE/dP is 54.3 meV per GPa.", "The gap stays direct, so the least direct gap has nearly the same slope.", "The remaining notes are on the crystal's structure and ground state.", "Learned potentials relaxed some other structures of this formula and put them higher, and DFT didn't calculate them, so one may still be lower."]}, "run_times": {"this_property": ["r²SCAN relaxation in a fixed cell, 8 runs (38 atoms, 96 k-points): from 36 s (2 steps) to 83 s (7 steps) on 16 vCPUs (AMD EPYC), summing to 8.1 min.", "r²SCAN single point with band energies, 3 runs (38 atoms, 24 k-points): from 15 s (bands at 17 k-points) to 29 s (bands at 26 k-points) on 16 vCPUs (AMD EPYC), summing to 67 s.", "Together these used 2.4 vCPU-hours."]}}